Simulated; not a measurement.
{"formula": "Zr4TiAl3", "space_group": "Pmma", "property": "orbital make-up of the electronic states", "method": {"name": "r²SCAN, with Löwdin's projections of the states", "program": "our DFT code", "known_error": "In our tests on 61 crystals, our DFT code and VASP agreed within 0.05 eV on a centre and 1 point on a share nine times in ten, but another choice of orbitals often changes a share by 10 to 60% of itself, and typically moves a centre by 0.1 eV, or by 0.3 for an early metal's d and 0.7 for a metal's p."}, "notes": ["Our DFT code projects the states on free atoms' orbitals, made orthogonal by Löwdin's method, and our own script averages over energy, so counts and shares are approximate.", "A shell's centre is the mean energy of the middle 80% of its filled states, over all its element's atoms, and its marks are the means around their 10% and 90% points. Its count includes its share of the bonds, so a formally empty shell has one too.", "Energies are from the Fermi level, and states are counted down to −17 eV. A shell may have gaps between its marks, so its centre is a mean and needn't be a level. Weight in a distant band can pull a mark far out, and the centre too.", "Densities of states are of both spins, and are converged to about 5%, except beside narrow peaks and in dips. Those at the Fermi level are averaged over about 0.1 eV, so beside a steep edge they take in its tail.", "The rest of the states lies in shells that aren't named, such as most elements' outer s, or in no orbital, as between the atoms. Most metals' empty p shells aren't projected on, so their neighbours' counts and shares take in part of that weight.", "The remaining notes are on the crystal's structure and ground state.", "r²SCAN can give a metal moments that are too large, or that the real one lacks, and can choose the wrong order."], "values": {"filled_shells": {"Zr 4d": {"electrons_per_atom": 3.2, "centre_eV": -1.63, "lower_mark_eV": -4.2, "upper_mark_eV": -0.3}, "Ti 3d": {"electrons_per_atom": 2.8, "centre_eV": -1.09, "lower_mark_eV": -2.7, "upper_mark_eV": -0.3}, "Al 3p": {"electrons_per_atom": 2.3, "centre_eV": -2.42, "lower_mark_eV": -5.2, "upper_mark_eV": -0.6}}, "states_at_the_fermi_level_per_eV_per_atom": 0.55, "mean_states_per_eV_per_atom_in_ranges_from_the_fermi_level": {"−1.5 to 0 eV": 0.91, "−0.3 to 0 eV": 0.7, "0 to 0.3 eV": 0.57, "0 to 1.5 eV": 0.71}, "shares_at_the_fermi_level_percent": {"Zr 4d": 65, "Al 3p": 15, "Ti 3d": 13, "the rest": 7}, "states_at_the_fermi_level_per_eV_per_atom_of_its_element": {"Zr 4d": 0.71, "Ti 3d": 0.56, "Al 3p": 0.22}}, "structure": {"cell": {"a": 9.857, "b": 6.248, "c": 5.11}, "sites": [["Zr", "4g", 0, 0.2509, 0], ["Zr", "4k", 0.25, 0.2517, 0.379], ["Ti", "2c", 0, 0, 0.5], ["Al", "2d", 0, 0.5, 0.5], ["Al", "2e", 0.25, 0, 0.8634], ["Al", "2f", 0.25, 0.5, 0.8662]], "relaxed_in": "r²SCAN", "starting_structure": "a calculated one from the Alexandria database"}, "ground_state": {"method": "r²SCAN", "program": "our DFT code", "energy_above_hull_meV_per_atom": 95, "magnetic_order": "antiferromagnetic"}, "notes_on_the_results": {"notes": ["Within 1.5 eV of the Fermi level the density of states, per eV and atom and averaged over about 0.1 eV, is highest (1.26) at −0.55 eV. It stays above half of that from −2.58 to −0.08 eV, which reaches beyond those 1.5 eV. Within 1.5 eV of the Fermi level it is lowest (0.55) at +0.05 eV."]}, "run_times": {"this_property": ["Our DFT code, r²SCAN single point with density of states (32 atoms, 84 k-points, 546-point k-mesh for the density of states, spin-polarised): 2.0 min on 16 vCPUs (AMD EPYC)."]}}